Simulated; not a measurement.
{"formula": "FrAlSe2", "space_group": "C2/c", "property": "electric field gradients and quadrupole couplings", "method": {"name": "r²SCAN+rVV10", "program": "dft", "known_error": "In our tests on 74 crystals, 83 quadrupole couplings of various elements lay typically 10% from the measured ones, and within 25% four times in five, though small ones can be far off."}, "notes": ["The gradients are for atoms at rest. Vzz is the tensor's principal value of largest size. A coupling is the size of eQVzz/h, for the isotope's tabulated quadrupole moment Q (Stone, IAEA, INDC(NDS)-0833, 2021).", "We haven't compared a gradient at Fr with measurement, so the known error doesn't cover it.", "The values leave out spin–orbit coupling.", "The remaining notes are on the crystal's structure and ground state.", "Nearly all the compounds of Fr from which the hull is built are copies of like elements' compounds, so a missing competing phase is likelier than usual.", "The gap in r²SCAN+rVV10 is typically 20 to 30% too narrow, by our tests."], "structure": {"cell": {"a": 7.717, "b": 12.805, "c": 6.061, "beta": 112.93}, "sites": [["Fr", "4e", 0, 0.1441, 0.25], ["Al", "4e", 0, 0.502, 0.25], ["Se", "8f", 0.1834, 0.3973, 0.0943]], "relaxed_in": "r²SCAN+rVV10", "starting_structure": "a guess, made by putting other elements into another crystal's structure, with its cell estimated from like compounds, by learned potentials and a fit to DFT's volumes"}, "values": {"sites": {"Fr": {"Vzz_1e21_V_per_m2": 12.4, "asymmetry": 0.11}, "Al": {"Vzz_1e21_V_per_m2": -0.42, "asymmetry": 0.12, "Vzz_axis": "along c", "isotope": "27Al", "quadrupole_coupling_size_MHz": 1.5, "highest_NQR_line_MHz": 0.449}, "Se": {"Vzz_1e21_V_per_m2": -14.0, "asymmetry": 0.19}}}, "ground_state": {"method": "r²SCAN+rVV10", "program": "dft", "energy_above_hull_meV_per_atom": 0, "magnetic_order": "none"}, "notes_on_the_results": {"notes": ["By Löwdin's projections, Al's p orbital along the axis of Vzz holds 0.53 electrons, and the two across it 0.60 each on average. These counts move charge from anions to cations, so they compare only between sites with like neighbours, and to about 0.03 electron. In our tests an imbalance of under 0.2 electron followed the gradient poorly."]}, "run_times": {"this_property": ["r²SCAN+rVV10 single point with electric field gradients (8 atoms, 150 k-points): 40 s on 4 vCPUs (Intel Xeon).", "r²SCAN+rVV10 single point (8 atoms, 150 k-points): 32 s on 4 vCPUs (Intel Xeon).", "Together these used 4.8 vCPU-minutes."]}}